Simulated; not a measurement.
{"formula": "CdZnSi2P4", "space_group": "I-4", "property": "Bader charges", "method": {"name": "r²SCAN, with Bader's analysis of the density", "program": "our DFT code", "known_error": "In our tests on over 100 crystals, our DFT code's and VASP's mean charges of an element differed by 0.01 e in the median, and by about 0.3 e at most, in perchlorates, where our DFT code's match a calculation with all the electrons."}, "notes": ["A Bader charge is not an oxidation state: in a salt it's usually smaller, and in an alloy it also counts how the atoms share the space.", "Our own script averages the atoms' charges, and gives any maximum of the density on a bond between two like atoms of a non-metal or metalloid to those atoms.", "The remaining notes are on the crystal's structure and ground state.", "The gap in r²SCAN is typically 20 to 30% too narrow, by our tests."], "structure": {"cell": {"a": 5.526, "c": 10.512}, "sites": [["Cd", "2a", 0, 0, 0], ["Zn", "2c", 0, 0.5, 0.25], ["Si", "2b", 0, 0, 0.5], ["Si", "2d", 0, 0.5, 0.75], ["P", "8g", 0.2184, 0.2384, 0.6304]], "relaxed_in": "r²SCAN", "starting_structure": "a calculated one from the Open Quantum Materials Database"}, "values": {"mean_charges_e": {"Cd": 0.62, "Zn": 0.69, "Si": 2.12, "P": -1.39}, "mean_basin_volumes_Å3": {"Cd": 20.2, "Zn": 14.6, "Si": 8.9, "P": 27.0}}, "ground_state": {"method": "r²SCAN", "program": "our DFT code", "energy_above_hull_meV_per_atom": 14, "magnetic_order": "none"}, "run_times": {"this_property": ["Our DFT code, r²SCAN single point with Bader charges (8 atoms, 245 k-points): 23 s on 4 vCPUs (AMD EPYC)."]}}